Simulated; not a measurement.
{"formula": "Li2Pd3B", "space_group": "P4_332", "property": "relaxed structure and ground state", "method": {"name": "revPBE", "program": "dft", "in_general": "The crystal is relaxed with density functional theory in a plane-wave PAW code, using revPBE, a GGA functional, with spin. DFT starts from a learned potential's guess (PET-MAD or PET-OMat) where that lies near the starting structure, and from the starting structure too where the guess goes far. A few collinear magnetic orders are tried wherever a moment survives, and the relaxation keeps the starting symmetry unless such an order lowers it. All this is at 0 K, for perfectly ordered crystals, without zero-point energy, spin–orbit coupling, a Hubbard U or long-range dispersion forces."}, "structure": {"cell": {"a": 6.865}, "sites": [["Li", "8c", 0.4448, 0.4448, 0.4448], ["Pd", "12d", 0.125, 0.6953, 0.5547], ["B", "4a", 0.125, 0.125, 0.125]], "relaxed_in": "revPBE", "starting_structure": "a measured one from the Crystallography Open Database", "before_relaxation": {"space_group": "P4_332", "cell": {"a": 6.753}, "sites": [["Li", "8c", 0.4428, 0.4428, 0.4428], ["Pd", "12d", 0.125, 0.6958, 0.5542], ["B", "4a", 0.125, 0.125, 0.125]]}}, "values": {"volume_Å3_per_atom": 13.48, "density_g_per_cm3": 7.06, "formation_energy_eV_per_atom": -0.456, "band_gap_eV": 0.0, "magnetic_order": "none"}, "measured": ["Measured at an unlisted temperature: a = 6.753 Å (Eibenstein and Jung, Journal of Solid State Chemistry, 1997; COD 1511224). The relaxed volume is 5.1% larger. In the measured cell, the relaxed fractional coordinates put every atom within 0.03 Å of its measured place."], "notes_on_the_results": {"notes": ["Relaxed Li₂Pd₃B: space group P4_332, 24 atoms in the primitive cell, 13.48 Å³ per atom, 7.06 g/cm³", "Neighbours: Li has 3 Li at 2.61 Å and 9 Pd (3 at 2.76 and 6 at 2.89 Å). Pd has 2 B at 2.17 Å (152° apart), 6 Li (2 at 2.76 and 4 at 2.89 Å) and 6 Pd (4 at 2.83 and 2 at 3.02 Å). B has 6 Pd at 2.17 Å.", "Formation energy: −0.456 eV per atom, from bcc Li (space group Im-3m), fcc Pd (space group Fm-3m, ferromagnetic in revPBE, unlike the real metal) and α-rhombohedral B (space group R-3m).", "Magnetism: no moments. No lower state came from starting with parallel spins.", "Band gap (revPBE): none, so it is a metal. The density of states at the Fermi level, averaged over about 0.1 eV, is 0.37 per eV per atom."]}, "run_times": {"this_calculation": ["revPBE single point, 5 runs (24 atoms): from 12 s (5×5×5 k-mesh, light settings) to 24 s (7×7×7 k-mesh) on 4 vCPUs (AMD EPYC), summing to 85 s.", "revPBE relaxation (24 atoms, 128 k-points, 6 steps): 8 s on 16 vCPUs (AMD EPYC).", "revPBE single point with band energies (24 atoms, 128 k-points, bands at 48 k-points): 14 s on 16 vCPUs (AMD EPYC).", "Together these used 12 vCPU-minutes."]}}